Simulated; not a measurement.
{"formula": "Ga2AlN3", "space_group": "Imm2", "property": "a calculation that gave no result", "of": {"calculation": "a switching path"}, "method": {"name": "a switching path, for the crystal as relaxed in r²SCAN", "program": "The DFT code for the ground state"}, "notes": ["The remaining notes are on the crystal's structure and ground state.", "The gap in r²SCAN is typically 20 to 30% too narrow, by our tests."], "structure": {"cell": {"a": 3.151, "b": 9.453, "c": 4.451}, "sites": [["Ga", "4d", 0, 0.3341, 0], ["Al", "2a", 0, 0, 0.0011], ["N", "2b", 0, 0.5, 0.7377], ["N", "4d", 0, 0.1627, 0.7565]], "relaxed_in": "r²SCAN", "starting_structure": "a calculated one from the Alexandria database"}, "ground_state": {"method": "r²SCAN", "program": "dft", "energy_above_hull_meV_per_atom": 13, "magnetic_order": "none"}, "notes_on_the_results": {"notes": ["The polarisation would be the change from a reference, a non-polar structure halfway to the reversed crystal, and each near one that DFT was given couldn't be relaxed, or changed too far as it relaxed. The search went on to far references, which take a large shear, or a shift of over 1.2 Å for some atom or 0.56 Å as a root mean square, but any that DFT was given couldn't be relaxed, or changed too far as it relaxed."]}, "run_times": {"this_calculation": ["r²SCAN relaxation, 7 runs (6 atoms): from 7 s (160 k-points, 5 steps) to 33 s (175 k-points, 16 steps) on 4 vCPUs (AMD EPYC), summing to 1.9 min.", "r²SCAN relaxation, 2 runs (6 atoms): 9 s (216 k-points, 7 steps) and 14 s (480 k-points, 3 steps) on 16 vCPUs (AMD EPYC).", "r²SCAN single point, 3 runs (6 atoms): from 7 s (648 k-points) to 8 s (576 k-points) on 4 vCPUs (AMD EPYC), summing to 22 s.", "Together these used 15 vCPU-minutes."]}}